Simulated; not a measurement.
{"formula": "Fe2Ni8Rh", "space_group": "C2/m", "property": "magnetocrystalline anisotropy and orbital moments", "method": {"name": "r²SCAN with spin–orbit coupling, in the projected form, by second variation, summed by tetrahedra", "program": "dft", "known_error": "On 20 ferromagnetic metals in our tests, given their measured structures and orders, it had the measured easy direction for 16 and the anisotropy constant within a factor of two for 10, but another order can reverse its sign. r²SCAN has no unique form for spins that can tilt. On 60 random magnets with small cells, in the DFT code but with smearing, older PAW data and coarser k-meshes, the spin–orbit part in its multicollinear form, which we trust less, differed from the projected form's by a median of 21%, and had the other sign for 6. In the projected form, second variation came within 10% of self-consistent runs for 56 of the 58 of those that had both."}, "notes": ["The anisotropy field is 2K/M, the magnetic hardness is √(K/μ₀M²), and the bound on the energy product is for a coercivity as large as that field.", "The anisotropy is for 0 K, and includes the dipolar energy. We haven't tested the orbital moments against measurements.", "An element's sites are numbered as they come in the structure.", "The remaining notes are on the crystal's structure and ground state.", "r²SCAN puts the magnetic metals Cr, Fe and Co too low in energy beside many of their compounds, so one that has been made can seem unstable, most of all where that element is among its competing phases.", "r²SCAN can give a metal moments that are too large, or that the real one lacks, and can choose the wrong order."], "caution": "The crystal's structure or ground state is in some doubt; see the notes after the results.", "values": {"anisotropy_constant_MJ_per_m3": 0.2, "anisotropy_energy_meV_per_magnetic_atom": 0.016, "easy_axis": "[−0.87 0 1]", "hard_axis": "[0.30 0 1]", "direction_is_clear_of_the_k_point_error": true, "anisotropy_field_T": 0.43, "magnetic_hardness_parameter": 0.42, "bound_on_the_energy_product_kJ_per_m3": 263, "spin_magnetisation_T": 1.2, "orbital_moments_μB": {"spins along [−0.87 0 1]": {"Fe": 0.056, "Ni1": 0.054, "Ni2": 0.05, "Ni3": 0.048, "Ni4": 0.053, "Rh": 0.038}, "spins along b": {"Fe": 0.055, "Ni1": 0.049, "Ni2": 0.045, "Ni3": 0.049, "Ni4": 0.053, "Rh": 0.04}}}, "structure": {"cell": {"a": 12.772, "b": 3.538, "c": 5.619, "beta": 105.41}, "sites": [["Fe", "4i", 0.3602, 0, 0.8133], ["Ni", "4i", 0.0912, 0, 0.4598], ["Ni", "4i", 0.1837, 0, 0.9048], ["Ni", "4i", 0.2723, 0, 0.3651], ["Ni", "4i", 0.4528, 0, 0.2782], ["Rh", "2a", 0, 0, 0]], "relaxed_in": "r²SCAN", "starting_structure": "a calculated one from the Alexandria database"}, "ground_state": {"method": "r²SCAN", "program": "dft", "energy_above_hull_meV_per_atom": 29, "magnetic_order": "ferromagnetic"}, "notes_on_the_results": {"notes": ["Spin–orbit coupling is added to the collinear state by second variation. In r²SCAN the spin moments within atomic spheres are Fe 3.15, Ni1 0.79, Ni2 0.79, Ni3 0.80, Ni4 0.81, Rh 0.70 μB. The magnetic atoms are taken to be those of Fe, Ni1, Ni2, Ni3 and Ni4.", "The easiest direction is [−0.87 0 1]. Spins along b cost 0.0157 meV per magnetic atom more, and along [0.30 0 1], the hardest, 0.0272. The barrier between the first two is K = 0.205 MJ/m³, to within about 0.040 from the k-points and how they are summed.", "In meV per magnetic atom, the energy along b less that along [−0.87 0 1] is made of +0.0147 from spin–orbit coupling in second variation with smearing, +0.0027 from removing the smearing and −0.0017 from the dipolar fields between the atoms (without a sample's shape). Half the change in each element's spin–orbit energy is Fe +0.0079, Ni −0.0068, Rh +0.0136. That splits what two elements cause together equally between them, and would add up to the first part if second order were exact.", "Orbital moments are means over a site's atoms, projected on orthogonalised (Löwdin) atomic orbitals, in second variation, and positive where parallel to the atom's spin.", "The dipolar part is summed over the spin density of the run without spin–orbit coupling. It leaves out each atom's field on itself, taking an atom to be all the points that lie nearest to it.", "In its projected form, r²SCAN sees the spin density only along the direction that is being tested, so a tilt of the spins away from that direction has no exchange field.", "The finest k-mesh has 2,688 points. The directions' energies are summed on it by tetrahedra, which have no smearing but converge more slowly with the k-mesh. The density, the spin and orbital moments and the elements' shares have a Gaussian smearing of 0.1 eV. The PAW data and the cutoff, of 561 eV, are the defaults of the DFT code.", "The remaining notes are on the crystal's structure and ground state.", "The ground state leaves out spin–orbit coupling, which is strong on Rh, and can change or remove the moments, and with them the order and any gap."]}, "run_times": {"this_property": ["r²SCAN single point (11 atoms, 336 k-points, spin-polarised): 27 s on 8 vCPUs (Intel Xeon).", "NumPy and SciPy, dipolar sum over the spin density: 5 s on 8 vCPUs (Intel Xeon).", "r²SCAN single point with force-theorem magnetic anisotropy, continued from the converged state (11 atoms, 336 k-points, 2,688-point k-mesh for the non-self-consistent bands, spin-polarised): 5.0 min on 8 vCPUs (Intel Xeon).", "Together these used 45 vCPU-minutes."]}}